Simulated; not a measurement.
{"material": "YS on CdSe(10-10)", "family": "metallic compounds on III–V and II–VI semiconductors", "design": {"semiconductor": "CdSe", "face": "(10-10)", "contact": "YS"}, "name": "YS on CdSe(10-10)", "semiconductor": "CdSe", "semiconductor_face": "(10-10)", "contact": "YS", "contact_structure": "relaxed from COD 1539528", "contact_space_group": "Fm-3m", "spin": "none, so any magnetic order is left out", "terminating_element": null, "segregated_element": null, "method": "Periodic cells of alternating semiconductor and contact, each with two interfaces and its own orientation of the contact, which takes the strain. The learned potential PET-MAD chose each cell's endings and arrangement. Our DFT code then relaxed all but the semiconductor's middle in r²SCAN (PAW, 480 eV). A barrier joins r²SCAN's Fermi level to the bulk's HSE06 band edges through the electrostatic potential in that middle, with spin–orbit coupling in the valence edge. It and the interface energy are means of the cell's two interfaces. The interface energy is against the bulk semiconductor and the strained contact, whose strain energy is the learned potential's, at the chemical potentials given, which are in the middle of any range that is left free, and against the pure element for any added atoms. That with no reservoir has each cell at the potentials that favour it least, of those that the two crystals allow. A relaxation has settled once its forces are under 0.12 eV/Å and the next step promises under 0.03 eV, or once they are under 0.35 eV/Å and two steps have gained under 0.03 eV.", "check_against_measurements": {"summary": "This method failed its comparison with measurements on such contacts. Against 47 published barriers of cleanly laid contacts on III–V crystals, nearly all pure metals and two on an antimony-covered face, it was 0.30 eV off (root mean square), and 0.19 eV too low on average. The difference between two contacts on one crystal was 0.22 eV off, which is worse than the 0.17 eV of predicting none, though the difference between two semiconductors under one metal did beat that. These compounds, the ordered alloys and interface energies are unchecked. So these values are this method's, and aren't known to be a real contact's.", "properties": {}}, "notes": ["every interface is clean and at 0 K; the search lets the outer 3 to 4 Å of each crystal mix, which for a reactive metal can take up most or all of the contact, as that may be only 11 Å thick", "the search is short and can miss the lowest arrangement, and the barriers have no image lowering or band bending", "the k-mesh is shifted to leave out the zone's centre, so states at a band's very edge aren't sampled; a negative barrier means that the Fermi level lies in the band, and its size is rough", "VASP supplied the band edges' small steps from the k-mesh to the true extrema, and the spin–orbit shift", "the comparison with measurements above has no II–VI crystal; in a separate one, electron barriers on ZnS, ZnTe and CdTe were nearly 0.4 eV too low"], "caution": "Some of these results are doubtful; see the notes after them.", "electron_barrier_eV": -0.28, "hole_barrier_eV": 1.7, "hse06_band_gap_eV": 1.41, "interface_energy_J_per_m2": -0.74, "interface_energy_with_no_reservoir_J_per_m2": 0.32, "values_are": "means over the cells", "cells_without_a_result": 0, "barrier_standard_error_eV": 0.45, "barrier_standard_error_is": "from the difference between a cell's two interfaces", "chemical_potentials_against_the_elements_eV": {"Cd": -0.76, "Se": -0.76, "Y": -2.28, "S": -2.28}, "cells": [{"contact_face": "(100)", "contact_strains_percent": [6.9, -5.6], "area_angstrom2": 61.6, "formula": "Cd22S18Se26Y16", "electron_barrier_eV": -0.39, "hole_barrier_eV": 1.81, "interface_energy_J_per_m2": -0.7, "rough_electron_barriers_at_the_semiconductors_upper_and_lower_faces_from_the_field_in_its_middle_eV": [-0.72, -0.07], "depth_of_the_deepest_atom_whose_bonding_differs_from_the_bulks_angstrom": 4.2, "k_mesh": [4, 4, 1], "largest_force_eV_per_angstrom": 0.101, "relaxation_settled": true, "thickest_mixed_layer_angstrom": 0.0, "contact_atoms": 34, "contact_atoms_over_3.6_angstrom_from_the_semiconductors": 25, "structure_from_the_learned_potential": {"lattice_angstrom": [[4.346, 7.089, 0.0], [-4.346, 7.089, 0.0], [1.523, -0.969, 37.138]], "species": ["S", "S", "S", "S", "Y", "Y", "Y", "S", "S", "S", "S", "Y", "Y", "Y", "Y", "Se", "Se", "Se", "Se", "Cd", "Cd", "Se", "Se", "Cd", "Cd", "Cd", "Se", "Cd", "Se", "Cd", "Se", "Cd", "Se", "Cd", "Se", "Cd", "Se", "Cd", "Se", "Cd", "Se", "Cd", "Se", "Cd", "Se", "Cd", "Se", "Cd", "Se", "Cd", "Se", "Cd", "Se", "Cd", "Se", "Cd", "Se", "Cd", "Cd", "Se", "Se", "Se", "Y", "Se", "S", "Y", "S", "Y", "Y", "Y", "S", "S", "S", "S", "Y", "S", "Y", "S", "Y", "S", "Y", "S"], "cartesian_positions_angstrom": [[-0.746, 3.265, -17.977], [1.15, 6.476, -17.902], [-2.356, 8.262, -17.885], [0.105, 12.144, -17.833], [3.634, 7.646, -17.609], [1.916, 3.905, -17.573], [-1.511, 5.759, -17.088], [3.769, 7.535, -14.965], [-0.528, 7.305, -14.964], [1.699, 4.058, -14.95], [1.912, 11.086, -14.972], [-2.635, 8.635, -13.742], [-0.262, 12.144, -13.806], [1.679, 8.648, -13.485], [-0.488, 5.123, -13.316], [-0.53, 9.9, -12.203], [-2.786, 6.279, -12.123], [-0.313, 2.626, -11.958], [1.429, 6.481, -11.689], [-0.772, 7.511, -10.571], [-2.706, 9.475, -10.006], [2.119, 4.221, -8.129], [-2.203, 4.432, -8.401], [-2.183, 7.051, -8.177], [2.154, 6.782, -7.735], [-0.23, 3.634, -6.914], [-0.019, 0.891, -6.935], [0.15, 10.7, -6.946], [0.025, 7.988, -6.858], [0.0, 14.177, -4.391], [0.0, 11.513, -4.391], [0.0, 7.088, -4.391], [0.0, 4.424, -4.391], [-2.173, 10.633, -3.136], [-2.173, 7.968, -3.136], [2.173, 10.633, -3.136], [2.173, 7.968, -3.136], [-2.173, 7.088, -0.627], [-2.173, 4.424, -0.627], [2.173, 7.088, -0.627], [2.173, 4.424, -0.627], [0.0, 10.633, 0.627], [0.0, 7.968, 0.627], [0.0, 3.544, 0.627], [0.0, 0.879, 0.627], [0.0, 7.088, 3.136], [0.0, 4.424, 3.136], [0.0, 14.177, 3.136], [0.0, 11.513, 3.136], [2.173, 10.633, 4.391], [2.173, 7.968, 4.391], [-2.173, 10.633, 4.391], [-2.173, 7.968, 4.391], [2.308, 7.217, 6.916], [2.239, 4.515, 6.874], [-2.22, 7.025, 6.83], [-2.41, 4.361, 6.967], [-0.226, 10.151, 7.908], [-0.041, 3.729, 7.864], [0.124, 1.081, 8.12], [0.004, 7.589, 8.208], [0.021, 4.455, 10.523], [0.538, 1.771, 10.857], [-0.965, 9.968, 10.889], [-2.79, 6.437, 11.157], [-0.057, 7.215, 11.166], [2.356, 8.283, 11.179], [1.743, 10.83, 11.284], [-1.13, 10.146, 13.718], [-3.295, 6.54, 13.77], [0.654, 2.143, 13.743], [-0.597, 7.407, 13.883], [1.567, 10.93, 13.906], [2.837, 5.674, 13.92], [2.633, 5.713, 16.534], [-3.294, 6.585, 16.594], [0.462, 2.18, 16.472], [-1.068, 10.098, 16.571], [1.67, 10.971, 16.621], [-0.03, 4.794, 16.776], [-0.482, 7.43, 16.555], [2.168, 8.355, 16.671]]}, "structure_relaxed_in_r2scan": {"lattice_angstrom": [[4.346, 7.089, 0.0], [-4.346, 7.089, 0.0], [1.521, -0.972, 37.078]], "species": ["S", "S", "S", "S", "Y", "Y", "Y", "S", "S", "S", "S", "Y", "Y", "Y", "Y", "Se", "Se", "Se", "Se", "Cd", "Cd", "Se", "Se", "Cd", "Cd", "Cd", "Se", "Cd", "Se", "Cd", "Se", "Cd", "Se", "Cd", "Se", "Cd", "Se", "Cd", "Se", "Cd", "Se", "Cd", "Se", "Cd", "Se", "Cd", "Se", "Cd", "Se", "Cd", "Se", "Cd", "Se", "Cd", "Se", "Cd", "Se", "Cd", "Cd", "Se", "Se", "Se", "Y", "Se", "S", "Y", "S", "Y", "Y", "Y", "S", "S", "S", "S", "Y", "S", "Y", "S", "Y", "S", "Y", "S"], "cartesian_positions_angstrom": [[-0.751, 3.259, -17.906], [1.144, 6.488, -17.848], [-2.352, 8.279, -17.805], [0.108, 12.146, -17.763], [3.635, 7.645, -17.624], [1.913, 3.916, -17.589], [-1.508, 5.767, -17.162], [3.758, 7.534, -14.94], [-0.505, 7.309, -14.916], [1.695, 4.05, -14.924], [1.902, 11.066, -14.912], [-2.641, 8.629, -13.756], [-0.276, 12.143, -13.805], [1.653, 8.627, -13.491], [-0.479, 5.104, -13.313], [-0.544, 9.899, -12.15], [-2.776, 6.285, -12.101], [-0.321, 2.611, -11.921], [1.465, 6.451, -11.669], [-0.724, 7.506, -10.589], [-2.726, 9.477, -10.036], [2.125, 4.216, -8.125], [-2.202, 4.432, -8.395], [-2.197, 7.066, -8.222], [2.149, 6.783, -7.768], [-0.22, 3.634, -6.918], [-0.028, 0.894, -6.945], [0.146, 10.691, -6.946], [0.021, 7.984, -6.873], [0.0, 14.177, -4.391], [0.0, 11.513, -4.391], [0.0, 7.088, -4.391], [0.0, 4.424, -4.391], [-2.173, 10.633, -3.136], [-2.173, 7.968, -3.136], [2.173, 10.633, -3.136], [2.173, 7.968, -3.136], [-2.173, 7.088, -0.627], [-2.173, 4.424, -0.627], [2.173, 7.088, -0.627], [2.173, 4.424, -0.627], [0.0, 10.633, 0.627], [0.0, 7.968, 0.627], [0.0, 3.544, 0.627], [0.0, 0.879, 0.627], [0.0, 7.088, 3.136], [0.0, 4.424, 3.136], [0.0, 14.177, 3.136], [0.0, 11.513, 3.136], [2.173, 10.633, 4.391], [2.173, 7.968, 4.391], [-2.173, 10.633, 4.391], [-2.173, 7.968, 4.391], [2.313, 7.201, 6.939], [2.244, 4.508, 6.862], [-2.211, 7.022, 6.859], [-2.417, 4.357, 6.968], [-0.227, 10.168, 7.983], [-0.041, 3.733, 7.876], [0.126, 1.087, 8.111], [0.01, 7.589, 8.2], [0.029, 4.458, 10.504], [0.55, 1.772, 10.898], [-0.975, 9.95, 10.881], [-2.787, 6.44, 11.142], [-0.05, 7.201, 11.189], [2.356, 8.302, 11.134], [1.727, 10.838, 11.267], [-1.128, 10.162, 13.746], [-3.294, 6.533, 13.785], [0.65, 2.135, 13.713], [-0.594, 7.413, 13.869], [1.571, 10.936, 13.877], [2.834, 5.684, 13.883], [2.621, 5.718, 16.51], [-3.296, 6.583, 16.587], [0.453, 2.188, 16.46], [-1.078, 10.099, 16.566], [1.668, 10.955, 16.605], [-0.031, 4.799, 16.798], [-0.474, 7.433, 16.552], [2.165, 8.35, 16.664]]}}, {"contact_face": "(311)", "contact_strains_percent": [-3.7, -5.2], "area_angstrom2": 92.4, "formula": "Cd36S28Se44Y31", "electron_barrier_eV": -0.17, "hole_barrier_eV": 1.58, "interface_energy_J_per_m2": -0.78, "rough_electron_barriers_at_the_semiconductors_upper_and_lower_faces_from_the_field_in_its_middle_eV": [0.66, -1.0], "k_mesh": [4, 2, 1], "largest_force_eV_per_angstrom": 0.118, "relaxation_settled": true, "thickest_mixed_layer_angstrom": 2.6, "contact_atoms": 59, "contact_atoms_over_3.6_angstrom_from_the_semiconductors": 38, "structure_from_the_learned_potential": {"lattice_angstrom": [[4.346, 7.089, 0.0], [-8.692, 7.089, 0.0], [-4.507, -1.079, 39.715]], "species": ["S", "S", "S", "S", "Y", "Y", "S", "S", "S", "S", "Y", "Y", "Se", "Se", "Y", "Se", "Y", "Se", "Se", "Se", "Cd", "Cd", "Y", "Cd", "Cd", "Se", "Se", "Se", "Cd", "Cd", "Cd", "Se", "Cd", "Se", "Cd", "Se", "Cd", "Se", "Cd", "Se", "Cd", "Se", "Cd", "Se", "Cd", "Se", "Cd", "Se", "Cd", "Se", "Cd", "Se", "Cd", "Se", "Cd", "Se", "Cd", "Se", "Cd", "Se", "Cd", "Se", "Cd", "Se", "Cd", "Se", "Cd", "Se", "Cd", "Se", "Cd", "Se", "Cd", "Se", "Cd", "Se", "Cd", "Se", "Cd", "Cd", "Se", "Se", "Cd", "Se", "Cd", "Cd", "Se", "Se", "Cd", "Y", "Se", "Se", "Y", "Y", "Se", "Y", "Se", "Se", "Se", "Y", "S", "Y", "S", "S", "Y", "S", "Y", "S", "S", "S", "S", "Y", "Y", "Y", "Y", "S", "S", "S", "S", "Y", "Y", "Y", "Y", "S", "S", "S", "S", "Y", "Y", "Y", "Y", "S", "S", "S", "S", "Y", "Y", "Y", "Y"], "cartesian_positions_angstrom": [[-0.489, 6.351, -15.989], [-7.053, 6.276, -15.922], [-1.678, 9.942, -15.853], [0.615, 2.795, -15.668], [-0.521, 0.443, -14.879], [-1.628, 4.26, -14.79], [-3.7, 5.738, -14.439], [2.884, 5.176, -14.4], [1.636, 8.91, -14.128], [-4.742, 8.961, -14.043], [-3.283, 11.278, -13.911], [1.78, 3.156, -13.01], [-7.598, 7.184, -12.542], [-0.309, 5.094, -12.468], [-4.801, 6.761, -12.336], [-0.971, 10.85, -12.174], [-0.096, 8.014, -12.234], [-4.84, 11.208, -11.277], [-2.526, 7.521, -10.739], [2.042, 7.88, -10.504], [-0.756, 3.121, -10.484], [-2.607, 10.102, -10.236], [-4.211, 13.647, -9.87], [-6.828, 9.685, -9.836], [-5.611, 7.273, -8.979], [-2.098, 4.216, -8.319], [-2.293, 11.71, -8.205], [2.243, 4.566, -7.964], [-2.085, 6.806, -8.117], [1.97, 7.306, -7.805], [-0.015, 10.826, -6.945], [-0.22, 8.137, -6.837], [-4.312, 10.609, -6.812], [-4.155, 7.961, -6.883], [0.005, 3.47, -6.835], [0.112, 0.776, -7.126], [0.0, 7.088, -4.391], [0.0, 4.424, -4.391], [-4.346, 7.088, -4.391], [-4.346, 4.424, -4.391], [-4.346, 14.177, -4.391], [-4.346, 11.513, -4.391], [-2.173, 3.544, -3.136], [2.173, 7.968, -3.136], [-2.173, 10.633, -3.136], [-2.173, 7.968, -3.136], [-6.519, 10.633, -3.136], [-6.519, 7.968, -3.136], [2.173, 7.088, -0.627], [2.173, 4.424, -0.627], [-2.173, 7.088, -0.627], [-2.173, 4.424, -0.627], [-6.519, 7.088, -0.627], [-2.173, 11.513, -0.627], [0.0, 3.544, 0.627], [0.0, 0.879, 0.627], [0.0, 10.633, 0.627], [0.0, 7.968, 0.627], [-4.346, 10.633, 0.627], [-4.346, 7.968, 0.627], [-4.346, 14.177, 3.136], [-4.346, 11.513, 3.136], [0.0, 7.088, 3.136], [0.0, 4.424, 3.136], [-4.346, 7.088, 3.136], [-4.346, 4.424, 3.136], [-6.519, 10.633, 4.391], [-6.519, 7.968, 4.391], [-2.173, 3.544, 4.391], [2.173, 7.968, 4.391], [-2.173, 10.633, 4.391], [-2.173, 7.968, 4.391], [-6.478, 7.159, 6.95], [-2.102, 11.558, 6.856], [2.159, 7.052, 6.813], [2.175, 4.375, 7.021], [-2.24, 7.042, 6.883], [-2.154, 4.39, 6.885], [-4.224, 10.595, 8.036], [0.022, 10.508, 8.047], [-0.054, 0.97, 8.056], [-0.015, 7.828, 8.129], [-0.036, 3.644, 8.406], [-4.303, 7.965, 8.374], [0.677, 6.158, 10.14], [3.45, 6.85, 10.237], [-4.172, 4.706, 10.383], [-3.696, 11.629, 10.534], [-1.516, 4.286, 10.792], [-4.182, 7.475, 11.247], [-6.952, 8.403, 11.382], [-1.407, 8.179, 11.664], [-6.099, 11.103, 11.778], [-1.559, 10.859, 12.479], [-2.038, 2.521, 12.914], [0.782, 7.353, 13.131], [-4.247, 9.696, 13.392], [-3.84, 5.764, 13.512], [3.076, 5.933, 13.758], [0.387, 1.13, 13.778], [0.658, 3.392, 15.06], [-3.051, 7.883, 15.2], [-1.506, 10.211, 15.218], [-6.818, 6.706, 15.332], [-1.94, 4.256, 15.169], [-0.622, 6.656, 15.297], [-3.916, 11.589, 15.602], [-2.546, 2.192, 16.906], [-4.666, 9.279, 17.036], [-3.56, 5.748, 17.027], [2.832, 5.671, 17.118], [-5.867, 6.97, 17.789], [1.602, 3.367, 17.547], [0.625, 6.999, 17.73], [-0.46, 10.519, 17.694], [0.628, 1.159, 18.7], [-0.466, 4.718, 18.619], [-1.53, 8.272, 18.703], [-2.677, 11.782, 18.571], [-3.708, 9.533, 19.657], [-4.844, 13.063, 19.568], [-1.6, 2.446, 19.497], [-2.627, 6.005, 19.636], [-6.007, 10.788, 20.336], [1.654, 7.267, 20.423], [-3.812, 3.707, 20.32], [-4.874, 7.266, 20.418], [-6.003, 4.977, 21.208], [-7.077, 8.535, 21.304], [0.491, 4.99, 21.226], [-0.539, 8.544, 21.32], [-3.847, 13.364, 22.107], [-0.6, 2.692, 22.065], [-1.674, 6.291, 22.232], [-2.724, 9.823, 22.245], [-3.954, 7.569, 23.059], [-4.97, 11.092, 22.976], [2.734, 7.54, 23.139], [-2.8, 3.965, 22.898]]}, "structure_relaxed_in_r2scan": {"lattice_angstrom": [[4.346, 7.089, 0.0], [-8.692, 7.089, 0.0], [-4.692, -1.114, 39.715]], "species": ["S", "S", "S", "S", "Y", "Y", "S", "S", "S", "S", "Y", "Y", "Se", "Se", "Y", "Se", "Y", "Se", "Se", "Se", "Cd", "Cd", "Y", "Cd", "Cd", "Se", "Se", "Se", "Cd", "Cd", "Cd", "Se", "Cd", "Se", "Cd", "Se", "Cd", "Se", "Cd", "Se", "Cd", "Se", "Cd", "Se", "Cd", "Se", "Cd", "Se", "Cd", "Se", "Cd", "Se", "Cd", "Se", "Cd", "Se", "Cd", "Se", "Cd", "Se", "Cd", "Se", "Cd", "Se", "Cd", "Se", "Cd", "Se", "Cd", "Se", "Cd", "Se", "Cd", "Se", "Cd", "Se", "Cd", "Se", "Cd", "Cd", "Se", "Se", "Cd", "Se", "Cd", "Cd", "Se", "Se", "Cd", "Y", "Se", "Se", "Y", "Y", "Se", "Y", "Se", "Se", "Se", "Y", "S", "Y", "S", "S", "Y", "S", "Y", "S", "S", "S", "S", "Y", "Y", "Y", "Y", "S", "S", "S", "S", "Y", "Y", "Y", "Y", "S", "S", "S", "S", "Y", "Y", "Y", "Y", "S", "S", "S", "S", "Y", "Y", "Y", "Y"], "cartesian_positions_angstrom": [[-0.298, 6.442, -15.835], [-6.888, 6.297, -15.882], [-1.508, 9.988, -15.832], [0.775, 2.841, -15.675], [-0.372, 0.494, -14.988], [-1.463, 4.263, -14.883], [-3.488, 5.782, -14.432], [3.006, 5.262, -14.342], [1.791, 8.952, -14.147], [-4.61, 8.988, -14.078], [-3.167, 11.282, -13.998], [1.924, 3.192, -13.087], [-7.464, 7.295, -12.576], [-0.272, 4.944, -12.399], [-4.675, 6.738, -12.415], [-0.925, 10.879, -12.239], [-0.056, 7.866, -12.536], [-4.872, 11.28, -11.184], [-2.455, 7.577, -10.808], [1.928, 7.883, -10.562], [-0.833, 3.064, -10.466], [-2.585, 10.179, -10.341], [-4.207, 13.873, -10.019], [-6.855, 9.729, -9.808], [-5.751, 7.322, -8.797], [-2.143, 4.246, -8.313], [-2.25, 11.712, -8.224], [2.133, 4.495, -7.85], [-2.1, 6.86, -8.211], [1.904, 7.171, -7.898], [-0.041, 10.793, -6.95], [-0.218, 8.109, -6.845], [-4.292, 10.665, -6.852], [-4.12, 7.999, -6.87], [-0.096, 3.411, -6.815], [0.02, 0.737, -7.122], [0.0, 7.088, -4.391], [0.0, 4.424, -4.391], [-4.346, 7.088, -4.391], [-4.346, 4.424, -4.391], [-4.346, 14.177, -4.391], [-4.346, 11.513, -4.391], [-2.173, 3.544, -3.136], [2.173, 7.968, -3.136], [-2.173, 10.633, -3.136], [-2.173, 7.968, -3.136], [-6.519, 10.633, -3.136], [-6.519, 7.968, -3.136], [2.173, 7.088, -0.627], [2.173, 4.424, -0.627], [-2.173, 7.088, -0.627], [-2.173, 4.424, -0.627], [-6.519, 7.088, -0.627], [-2.173, 11.513, -0.627], [0.0, 3.544, 0.627], [0.0, 0.879, 0.627], [0.0, 10.633, 0.627], [0.0, 7.968, 0.627], [-4.346, 10.633, 0.627], [-4.346, 7.968, 0.627], [-4.346, 14.177, 3.136], [-4.346, 11.513, 3.136], [0.0, 7.088, 3.136], [0.0, 4.424, 3.136], [-4.346, 7.088, 3.136], [-4.346, 4.424, 3.136], [-6.519, 10.633, 4.391], [-6.519, 7.968, 4.391], [-2.173, 3.544, 4.391], [2.173, 7.968, 4.391], [-2.173, 10.633, 4.391], [-2.173, 7.968, 4.391], [-6.461, 7.133, 6.979], [-2.001, 11.548, 6.844], [2.174, 7.041, 6.836], [2.284, 4.373, 6.886], [-2.163, 7.003, 6.923], [-1.999, 4.364, 6.897], [-4.169, 10.576, 7.971], [0.154, 10.596, 8.121], [-0.023, 0.983, 8.021], [0.029, 7.901, 8.131], [0.157, 3.647, 8.579], [-4.275, 7.944, 8.329], [0.796, 6.042, 9.979], [3.569, 6.741, 10.167], [-4.049, 4.739, 10.466], [-3.805, 11.462, 10.517], [-1.248, 4.699, 11.516], [-4.187, 7.51, 11.225], [-7.04, 8.276, 11.455], [-1.485, 8.323, 11.59], [-6.323, 11.052, 11.738], [-1.6, 10.924, 12.447], [-2.226, 2.434, 12.978], [0.574, 7.238, 13.062], [-4.355, 9.702, 13.405], [-3.897, 5.838, 13.563], [2.946, 5.896, 13.682], [0.207, 1.105, 13.799], [0.567, 3.361, 15.102], [-3.138, 7.929, 15.246], [-1.611, 10.271, 15.245], [-6.954, 6.713, 15.355], [-2.005, 4.26, 15.119], [-0.711, 6.695, 15.343], [-4.058, 11.596, 15.534], [-2.622, 2.246, 16.964], [-4.756, 9.32, 17.064], [-3.644, 5.778, 17.055], [2.766, 5.696, 17.122], [-5.964, 6.994, 17.786], [1.512, 3.392, 17.547], [0.563, 7.03, 17.722], [-0.546, 10.556, 17.686], [0.565, 1.194, 18.74], [-0.529, 4.746, 18.655], [-1.592, 8.301, 18.721], [-2.725, 11.813, 18.644], [-3.755, 9.564, 19.669], [-4.882, 13.091, 19.563], [-1.64, 2.474, 19.533], [-2.682, 6.031, 19.63], [-6.052, 10.813, 20.354], [1.593, 7.277, 20.406], [-3.867, 3.737, 20.348], [-4.945, 7.287, 20.408], [-6.031, 5.024, 21.317], [-7.127, 8.556, 21.337], [0.442, 5.01, 21.27], [-0.56, 8.563, 21.352], [-3.883, 13.38, 22.109], [-0.625, 2.731, 22.129], [-1.728, 6.306, 22.2], [-2.768, 9.839, 22.242], [-4.002, 7.583, 23.029], [-5.007, 11.122, 22.999], [2.647, 7.552, 23.062], [-2.835, 3.98, 22.945]]}}], "notes_on_the_results": {"notes": ["in cells 1 and 2 the two interfaces together are rich in the semiconductor's anions, as the search could choose among a face's endings and add atoms; a real contact with fewer to draw on could have another barrier", "at electron barriers under 0.16 eV the Fermi level is inside r²SCAN's own conduction band, whose electrons may hold the barrier up", "in 1 of its 2 cells the two crystals have mixed, so the interface isn't abrupt: the barrier there is that of the mixed layer found, and not of the contact's own crystal and face, and the interface energy includes the heat of that reaction, as far as this thin cell and short search let it go", "the search could add or remove atoms at the chemical potentials given, as if from a reservoir, and the interface energy includes what that gained; had the two crystals been their only source, with pure elements left over, the same cells would give 0.32 J/m², or less if those elements reacted in turn", "the calculated gap is 0.2 to 0.4 eV narrower than the measured one"]}, "run_times": ["structure search with the learned potential PET-MAD, 2 runs (82 to 139 atoms): 516 to 679 s each on 16 vCPUs (AMD EPYC).", "r²SCAN relaxation in our DFT code, 2 runs (82 to 139 atoms): 150 to 714 s each on 16 vCPUs (AMD EPYC, Intel Xeon).", "r²SCAN single point in our DFT code (82 atoms): 226 s on 16 vCPUs (AMD EPYC).", "r²SCAN single point in our DFT code (139 atoms): 144 s on 16 vCPUs (AMD EPYC)."]}